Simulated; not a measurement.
{"subject": "A step of wet etching: the Ge–Si bond of GeH₂(SiH₃)–SiH₃, attacked in water by F⁻, with 1 further water molecule", "context": "The cluster is a free molecule that stands for one site of SiGe, with no lattice to hold it. The etchant is met in ammonium fluoride and buffered HF. Clusters and etchants are crossed systematically, so this needn't be a workable etch, and one step's rate isn't a film's etch rate.", "cluster_smiles": "[SiH3][GeH2:1][SiH3:2]", "etchant_smiles": "[F-:3]", "numbered_atoms": "1 is the centre, 2 leaves it, and 3 or an atom like it attacks. Protons on N, O, S and halogens are free to move, so the names are of the starting forms.", "total_charge": -1, "method": {"search": "A learned potential (OrbMol-v2), with a correction for the solvent that we fitted to DFT, searched at random for the complexes, intermediates and saddles, with protons passing directly or by way of the other molecules. It kept only paths on which the named etchant breaks the named bond, though a water may bind the centre too, and which leave the cluster's other bonds whole. So an attack by another of the molecules, on another bond or on a capping group may be faster. Most of that search ran on a quicker network that we taught to copy the potential, which then refined the lowest. All structures are closed shells, so no path by way of radicals, or of the solid's own electrons and holes, was searched.", "structures_and_vibrations": "B3LYP-D4 in PySCF, in a C-PCM continuum of water with SMD's radii (but at least 2 Å for metals), then converged the lowest candidates, followed each saddle downhill to both its ends by relaxations in short steps, and gave the vibrations, by differences of its forces. Its basis is def2-SVP on H to F, and def2-TZVP on heavier atoms without the main groups' f functions, with diffuse functions on N, chalcogens and halogens. Every structure, vibration and energy here is from DFT or beyond. ", "energies": "Final energies are single points by PySCF, in the def2-TZVPD basis with density fitting, in SMD's continuum of water at 25 °C, with SMD18's radii for Br and I and at least 2 Å for each metal. Elements past Kr have def2's scalar-relativistic core potentials, and there is no other relativity, no spin–orbit coupling and no counterpoise correction. The second continuum is C-PCM, with 1.2 times the van der Waals radii (1.32 Å for H, and at least 2.4 Å for metals) and no surface tensions. The values in a vacuum are on the same structures. There most ions with two or more negative charges don't bind their last electrons, which only the basis holds in. CCSD(T) is a composite estimate of its basis limit in a vacuum, with ωB97M-V's solvation energy added: Hartree–Fock in quadruple zeta, MP2's correlation extrapolated from triple and quadruple zeta (both by PySCF), and Psi4's DLPNO-CCSD(T) less its local MP2 in triple zeta, with its normal cut-offs, but for a tight one on pairs and looser ones on triples. The bases are jun-cc-pV(n+d)Z for H, B to F and Al to Cl, cc-pwCVnZ for the d block, and aug-cc-pwCVnZ less its highest diffuse shell for the heavier p block, with core potentials from Cu on. The d block's outer cores and the heavier p block's d shells are correlated, and other cores are frozen. On 14 small reactions of ours, the local approximation was 0.014 eV (0.6% of their mean size) from canonical CCSD(T) on average, and at most 0.04 eV (3%), and bound every complex a little too weakly.", "charges_and_bond_orders": "Charges, Wiberg's bond orders (both in intrinsic atomic orbitals) and frontier levels are ωB97M-V's in SMD. Atoms are numbered by their lines in that point's own structure, and angles are in degrees.", "free_energies": "A free energy adds to each method's energy the zero-point and thermal terms of a rigid rotor and harmonic oscillator, with Grimme's free-rotor entropy for soft modes, at 1 mol/L. Each state is the lowest arrangement that was found for it, with no symmetry number or entropy of conformers, so values are for one bond. Changes of conformer and of hydrogen bonds, the moves of protons away from an intermediate's centre or within the reactants' and products' complexes, and a metal's uptake of water are all taken to be fast.", "barriers_and_rates": "The barrier is the largest rise in free energy along the path, from the separate reactants, their complex, or any intermediate that is reached before that rise's top. B3LYP-D4, with estimated thermal terms, judges which minima off the path are so reached. But where such a minimum seemed deep enough to raise the barrier, and its way in lay within about 30 kJ/mol of that top, ωB97M-V at 25 °C settles it for all methods. Every method's barrier is along the path that is lowest by ωB97M-V, which needn't be its own lowest. Rates are Eyring's, with no tunnelling or recrossing. The continuum is that of pure water at 25 °C at every temperature, which is a rough stand-in for a hot or concentrated bath, and its own entropy is counted in the energy. Bringing molecules together costs a gas's entropy here, so a barrier from the separate reactants probably grows too fast with temperature, by roughly 15 kJ/mol in 100 K, and these rates give no reliable activation energy."}, "known_errors": "These calculations missed their check against measurements, in every method. On 31 measured rates of molecules in water, ωB97M-V's barriers are 13 kJ/mol (17%) off on average, which is over a hundredfold in rate. It orders 49 of 53 clearly different pairs of molecules' rates rightly, but its differences are about as far off as the measured ones are large. Against 19 etch rates of Si, Ge and their compounds, each taken as one site's barrier, it's 27 kJ/mol (30%) off, and orders only 16 of 21 clear pairs rightly, so it doesn't predict selectivities. Its 22 activation energies are 30 kJ/mol (51%) too low on average. No molecule tested an oxidation, fluoride's attack on Si, or any bond of Si or Ge but Si–O, and nothing tested HfO₂, ZrO₂, a low-k film or any III–V compound but AlN. For bonds of Ge, ωB97M-V rightly makes SiGe slower than Si in TMAH, but with a barrier 40 kJ/mol (46%) too high. That of Ge in H₂O₂ is 57 (83%) too high, which wrongly makes it slower than Si there, though it really etches far faster. The continuum alone hydrates a small ion too weakly, so with few waters the separate reactants lie too high, by tens of kJ/mol where there are none, and the levels above them are too low. The barrier can still be much higher, with so little water to carry a proton or hydrate the group that leaves. In our own tests, three new searches in place of the one, with an earlier and less thorough way of following them up, moved 102 barriers by 4 kJ/mol (6%) on average, 13 of them by over 10, and by at most 26. Converging and vibrating the structures again in a triple-zeta basis on every atom moved 21 smaller cases' barriers by 1.2 kJ/mol (1.4%) on average, and by at most 4. The forces leave out the grid's response. Adding it, on a finer grid, moved 34 structures' free energies by 0.3 kJ/mol on average (0.4% of a typical barrier), and by at most 3.", "separate_reactants": {"about": "The zero of every level is the cluster alone at 1 mol/L, and the etchant together with its waters at 1 mol/L, each in the continuum.", "cluster": {"centre": "Ge2", "centre's_charge": 0.05, "centre's_neighbours": [{"atoms": "Ge2–Si3", "group": "SiH₃, which leaves", "length_ang": 2.391, "bond_order": 1.0, "charge": 0.44}, {"atoms": "Ge2–Si1", "group": "SiH₃", "length_ang": 2.391, "bond_order": 1.0, "charge": 0.44, "angle_from_the_leaving_atom": 111}, {"atoms": "Ge2–H7", "group": "H", "length_ang": 1.545, "bond_order": 0.97, "charge": -0.07, "angle_from_the_leaving_atom": 109}, {"atoms": "Ge2–H8", "group": "H", "length_ang": 1.545, "bond_order": 0.97, "charge": -0.07, "angle_from_the_leaving_atom": 109}], "highest_filled_eV": -9.633, "lowest_empty_eV": 1.108}, "etchant_with_its_waters": {"molecules": "F⁻ + H₂O", "highest_filled_eV": -10.599}}, "mechanism": "direct: no adduct of the new group was found to lie on the path", "lowest_path_found": [{"point": "the reactants' complex", "molecules": "GeSi₂H₈ + F⁻ + H₂O", "free_energy_at_25_C_kJ_per_mol": {"ωB97M-V": 28.9, "PBE0-D3(BJ)": 29.1, "r²SCAN-D4": 27.9, "LC-ωPBE-D3(BJ)": 30.0, "CCSD(T)": 29.9, "ωB97M-V in C-PCM": 32.0}, "energy_without_thermal_terms_by_ωB97M-V_kJ_per_mol": -10.0, "centre": "Ge2", "centre's_charge": 0.05, "centre's_neighbours": [{"atoms": "Ge2–Si3", "group": "SiH₃, which leaves", "length_ang": 2.39, "bond_order": 1.0, "charge": 0.44}, {"atoms": "Ge2–Si1", "group": "SiH₃", "length_ang": 2.391, "bond_order": 1.0, "charge": 0.43, "angle_from_the_leaving_atom": 112}, {"atoms": "Ge2–H9", "group": "H", "length_ang": 1.545, "bond_order": 0.96, "charge": -0.07, "angle_from_the_leaving_atom": 109}, {"atoms": "Ge2–H10", "group": "H", "length_ang": 1.546, "bond_order": 0.97, "charge": -0.07, "angle_from_the_leaving_atom": 109}]}, {"point": "saddle 1", "what": "Between the two ends of its descents, Ge2–F4 forms, Ge2–O5 forms and Ge2–Si3 breaks.", "unstable_mode_per_cm": "77i", "that_mode_mostly_changes": ["Ge2–O5", "Ge2–Si3"], "free_energy_at_25_C_kJ_per_mol": {"ωB97M-V": 126.0, "PBE0-D3(BJ)": 133.0, "r²SCAN-D4": 130.4, "LC-ωPBE-D3(BJ)": 146.4, "CCSD(T)": 138.9, "ωB97M-V in C-PCM": 125.9}, "energy_without_thermal_terms_by_ωB97M-V_kJ_per_mol": 91.1, "centre": "Ge2", "centre's_charge": 0.7, "centre's_neighbours": [{"atoms": "Ge2–Si3", "group": "SiH₃, which leaves", "length_ang": 3.946, "bond_order": 0.03, "charge": -0.29}, {"atoms": "Ge2–Si1", "group": "SiH₃", "length_ang": 2.393, "bond_order": 0.97, "charge": 0.41, "angle_from_the_leaving_atom": 65}, {"atoms": "Ge2–F4", "group": "F", "length_ang": 1.834, "bond_order": 0.56, "charge": -0.62, "hydrogen_bonds_accepted": 0, "angle_from_the_leaving_atom": 140}, {"atoms": "Ge2–O5", "group": "OH₂", "length_ang": 3.363, "bond_order": 0.03, "charge": -0.84, "hydrogen_bonds_accepted": 0, "angle_from_the_leaving_atom": 54}, {"atoms": "Ge2–H9", "group": "H", "length_ang": 1.539, "bond_order": 0.94, "charge": -0.09, "angle_from_the_leaving_atom": 118}, {"atoms": "Ge2–H10", "group": "H", "length_ang": 1.534, "bond_order": 0.94, "charge": -0.09, "angle_from_the_leaving_atom": 60}]}, {"point": "intermediate 1", "what": "an intermediate with the bond broken and a new group on the centre", "molecules": "GeSiH₇OF + SiH₃⁻", "free_energy_at_25_C_kJ_per_mol": {"ωB97M-V": 121.5, "PBE0-D3(BJ)": 130.2, "r²SCAN-D4": 124.3, "LC-ωPBE-D3(BJ)": 143.9, "CCSD(T)": 137.1, "ωB97M-V in C-PCM": 116.8}, "energy_without_thermal_terms_by_ωB97M-V_kJ_per_mol": 83.9, "centre": "Ge2", "centre's_charge": 0.69, "centre's_neighbours": [{"atoms": "Ge2–Si3", "group": "SiH₃, which leaves", "length_ang": 4.533, "bond_order": 0, "charge": -0.29}, {"atoms": "Ge2–Si1", "group": "SiH₃", "length_ang": 2.39, "bond_order": 0.98, "charge": 0.42, "angle_from_the_leaving_atom": 61}, {"atoms": "Ge2–F4", "group": "F", "length_ang": 1.876, "bond_order": 0.49, "charge": -0.66, "hydrogen_bonds_accepted": 0, "angle_from_the_leaving_atom": 137}, {"atoms": "Ge2–O5", "group": "OH₂", "length_ang": 2.472, "bond_order": 0.18, "charge": -0.77, "hydrogen_bonds_accepted": 0, "angle_from_the_leaving_atom": 45}, {"atoms": "Ge2–H9", "group": "H", "length_ang": 1.533, "bond_order": 0.94, "charge": -0.1, "angle_from_the_leaving_atom": 69}, {"atoms": "Ge2–H10", "group": "H", "length_ang": 1.535, "bond_order": 0.94, "charge": -0.1, "angle_from_the_leaving_atom": 125}]}, {"point": "saddle 2", "what": "Between the two ends of its descents, H14 moves from O5 to Si3.", "unstable_mode_per_cm": "1148i", "that_mode_mostly_changes": ["O5–H14", "Si3–H14"], "free_energy_at_25_C_kJ_per_mol": {"ωB97M-V": 134.0, "PBE0-D3(BJ)": 137.2, "r²SCAN-D4": 123.8, "LC-ωPBE-D3(BJ)": 149.9, "CCSD(T)": 153.7, "ωB97M-V in C-PCM": 128.9}, "energy_without_thermal_terms_by_ωB97M-V_kJ_per_mol": 103.9, "centre": "Ge2", "centre's_charge": 0.69, "centre's_neighbours": [{"atoms": "Ge2–Si3", "group": "SiH₃, which leaves", "length_ang": 4.292, "bond_order": 0, "charge": -0.02}, {"atoms": "Ge2–Si1", "group": "SiH₃", "length_ang": 2.389, "bond_order": 0.97, "charge": 0.4, "angle_from_the_leaving_atom": 65}, {"atoms": "Ge2–F4", "group": "F", "length_ang": 1.951, "bond_order": 0.4, "charge": -0.71, "hydrogen_bonds_accepted": 0, "angle_from_the_leaving_atom": 138}, {"atoms": "Ge2–O5", "group": "OH₂", "length_ang": 2.174, "bond_order": 0.34, "charge": -0.82, "hydrogen_bonds_accepted": 0, "angle_from_the_leaving_atom": 43}, {"atoms": "Ge2–H9", "group": "H", "length_ang": 1.536, "bond_order": 0.94, "charge": -0.11, "angle_from_the_leaving_atom": 130}, {"atoms": "Ge2–H10", "group": "H", "length_ang": 1.535, "bond_order": 0.93, "charge": -0.11, "angle_from_the_leaving_atom": 72}], "other_changing_bonds": [{"atoms": "Si3–H14", "length_ang": 1.852, "bond_order": 0.54}, {"atoms": "O5–H14", "length_ang": 1.236, "bond_order": 0.4}]}, {"point": "the products' complex", "molecules": "GeSiH₆OF⁻ + SiH₄", "free_energy_at_25_C_kJ_per_mol": {"ωB97M-V": 30.7, "PBE0-D3(BJ)": 53.0, "r²SCAN-D4": 37.7, "LC-ωPBE-D3(BJ)": 45.6, "CCSD(T)": 49.1, "ωB97M-V in C-PCM": 33.2}, "energy_without_thermal_terms_by_ωB97M-V_kJ_per_mol": -4.4, "centre": "Ge2", "centre's_charge": 0.7, "centre's_neighbours": [{"atoms": "Ge2–Si3", "group": "SiH₄, which leaves", "length_ang": 4.035, "bond_order": 0, "charge": 0.57}, {"atoms": "Ge2–Si1", "group": "SiH₃", "length_ang": 2.386, "bond_order": 0.96, "charge": 0.38}, {"atoms": "Ge2–F4", "group": "F", "length_ang": 2.099, "bond_order": 0.29, "charge": -0.77, "hydrogen_bonds_accepted": 0}, {"atoms": "Ge2–O5", "group": "OH", "length_ang": 1.958, "bond_order": 0.53, "charge": -0.99, "hydrogen_bonds_accepted": 0}, {"atoms": "Ge2–H9", "group": "H", "length_ang": 1.545, "bond_order": 0.91, "charge": -0.14}, {"atoms": "Ge2–H10", "group": "H", "length_ang": 1.54, "bond_order": 0.93, "charge": -0.12}]}], "barrier": {"at_25_C_kJ_per_mol": {"ωB97M-V": 134.0, "PBE0-D3(BJ)": 137.2, "r²SCAN-D4": 130.4, "LC-ωPBE-D3(BJ)": 149.9, "CCSD(T)": 153.7, "ωB97M-V in C-PCM": 128.9}, "range_over_the_methods_kJ_per_mol": 24.8, "that_range_as_percent_of_ωB97M-V's_barrier": 19, "by_ωB97M-V_it_runs": "from the separate reactants to saddle 2", "its_parts_by_ωB97M-V_kJ_per_mol": {"energy_in_a_vacuum": -19.3, "the_continuum": 123.3, "zero_point_energy": -9.3, "thermal_enthalpy": 1.6, "minus_T_times_entropy": 37.8}, "the_same_rise_by_the_structures'_B3LYP-D4_kJ_per_mol": 144.1}, "rates": [{"celsius": 25, "barrier_by_ωB97M-V_kJ_per_mol": 134.0, "log10_of_the_rate_per_second_with_1_mol_per_L_of_etchant": {"ωB97M-V": -10.7, "PBE0-D3(BJ)": -11.2, "r²SCAN-D4": -10.1, "LC-ωPBE-D3(BJ)": -13.5, "CCSD(T)": -14.1, "ωB97M-V in C-PCM": -9.8}, "log10_of_the_dilute_rate_constant_from_the_separate_reactants_by_ωB97M-V_L_per_mol_s": -10.7}, {"celsius": 80, "barrier_by_ωB97M-V_kJ_per_mol": 141.3, "log10_of_the_rate_per_second_with_1_mol_per_L_of_etchant": {"ωB97M-V": -8.0, "PBE0-D3(BJ)": -8.5, "r²SCAN-D4": -7.4, "LC-ωPBE-D3(BJ)": -10.4, "CCSD(T)": -10.9, "ωB97M-V in C-PCM": -7.3}}], "net_reaction": {"about": "That bond's reaction with the neutral reagent, between separate molecules in the continuum with no explicit water, each at 1 mol/L but for water, which is pure. Against eight measured equilibria, ωB97M-V's net reactions are 28 kJ/mol (109%) too favourable for the four in which HF replaces a borate's OH, and 6 (47%) off on average for the rest. Against the NBS tables (Wagman et al., J. Phys. Chem. Ref. Data 11, Suppl. 2, 1982), ωB97M-V in SMD hydrates a lone HF 14 kJ/mol (43%) too weakly, and a water 4 kJ/mol (16%) too strongly, which by itself makes the side with HF too high.", "smiles": "F + [SiH3][GeH2][SiH3] >> [F][GeH2][SiH3] + [SiH4]", "free_energy_at_25_C_kJ_per_mol": {"ωB97M-V": -35.2, "PBE0-D3(BJ)": -17.0, "r²SCAN-D4": -30.0, "LC-ωPBE-D3(BJ)": -25.3, "CCSD(T)": -23.0, "ωB97M-V in C-PCM": -32.1}, "energy_without_thermal_terms_by_ωB97M-V_kJ_per_mol": -26.7}, "other_saddles_or_held_points": {"about": "These are the structures' own B3LYP-D4 energies, with no thermal terms, above the reactants' complex. None is on the paths above.", "list": [{"between": ["the reactants' complex", "an intermediate with the bond broken and a new group on the centre"], "is_a_saddle": false, "energy_kJ_per_mol": 122.5, "changing_bonds_ang": ["Ge–Si 4.31"]}, {"between": ["the products' complex", "an intermediate with the bond broken and a new group on the centre"], "is_a_saddle": true, "energy_kJ_per_mol": 158.6, "changing_bonds_ang": ["Si–H 1.72", "O–H 1.39"]}]}, "starts_in_the_search": 10715, "series": ["Ge–SiH₃, with H or SiH₃ on the centre, in which what changes is the number of SiH₃ groups on the centre", "Ge(SiH₃)–SiH₃, with H or OH on the centre, in which what changes is the number of OH groups on the centre", "Ge(SiH₃)–SiH₃, with H or F on the centre, in which what changes is the number of F groups on the centre", "MH₂ with two M′H₃ groups, one of which leaves, in which what changes is the elements M and M′", "GeH₂(SiH₃)–SiH₃ with each etchant"], "structures_ang": {"the separate cluster": ["Si -1.481 -1.152 -0.720", "Ge -0.502 0.791 0.270", "Si 1.864 0.550 0.514", "H -1.223 -2.344 0.131", "H -2.951 -0.991 -0.875", "H -0.888 -1.396 -2.061", "H -0.806 2.025 -0.609", "H -1.141 1.042 1.655", "H 2.465 1.764 1.126", "H 2.170 -0.618 1.382", "H 2.494 0.328 -0.813"], "the reactants' complex": ["Si 0.093 1.067 1.687", "Ge -1.306 -0.037 0.093", "Si -0.997 0.845 -2.106", "F 2.763 -1.165 -0.927", "O 1.816 -2.269 1.096", "H 1.493 1.138 1.197", "H -0.400 2.454 1.897", "H 0.078 0.361 2.995", "H -1.019 -1.554 0.084", "H -2.784 0.142 0.510", "H 0.415 0.674 -2.536", "H -1.322 2.296 -2.122", "H -1.877 0.156 -3.086", "H 2.187 -1.809 0.257", "H 0.858 -2.297 0.961"], "saddle 1": ["Si 1.280 1.151 -0.650", "Ge 0.089 1.261 1.422", "Si -0.166 -2.209 -0.437", "F 1.244 2.178 2.512", "O -2.522 0.182 -0.402", "H 0.351 1.194 -1.803", "H 2.150 -0.045 -0.711", "H 2.142 2.366 -0.697", "H -1.147 2.177 1.436", "H -0.136 -0.023 2.230", "H 0.690 -2.528 -1.662", "H 0.922 -2.418 0.613", "H -0.817 -3.588 -0.308", "H -2.292 0.805 -1.109", "H -1.789 -0.503 -0.434"], "intermediate 1": ["Si 1.335 0.096 -1.195", "Ge 0.837 1.839 0.362", "Si -2.000 -1.680 0.021", "F 1.371 3.292 -0.697", "O 0.059 0.073 1.907", "H 0.156 -0.182 -2.051", "H 2.450 0.564 -2.063", "H 1.757 -1.146 -0.503", "H -0.615 2.280 0.581", "H 1.785 2.090 1.543", "H -1.384 -2.756 -0.872", "H -3.192 -2.507 0.506", "H -2.739 -0.926 -1.084", "H -0.598 -0.506 1.390", "H 0.777 -0.532 2.154"], "saddle 2": ["Si 0.435 -1.708 -0.523", "Ge -1.545 -0.968 0.590", "Si 1.114 2.182 -0.608", "F -2.657 -2.325 -0.262", "O -0.441 0.634 1.563", "H 0.336 -3.154 -0.860", "H 1.636 -1.504 0.327", "H 0.622 -0.951 -1.789", "H -1.891 -1.472 1.999", "H -2.400 0.168 0.009", "H 0.445 2.245 -1.964", "H 2.480 1.653 -0.989", "H 1.430 3.645 -0.378", "H 0.199 1.270 0.719", "H 0.236 0.285 2.166"], "the products' complex": ["Si -0.349 1.508 1.269", "Ge -0.337 -0.875 1.380", "Si 0.925 -0.174 -2.388", "F 1.430 -0.523 2.456", "O -2.029 -1.249 0.469", "H 0.904 2.014 0.646", "H -1.490 2.053 0.480", "H -0.439 2.089 2.637", "H 0.547 -1.676 0.398", "H -0.830 -1.615 2.638", "H 1.144 0.488 -3.699", "H 0.818 -1.639 -2.589", "H 2.064 0.127 -1.488", "H -0.332 0.337 -1.788", "H -2.024 -0.864 -0.420"]}, "run_times": ["search by a learned potential (OrbMol-v2) plus a model of solvation, 2 runs (11 to 15 atoms): 19 to 866 s each on 16 vCPUs (AMD EPYC, Intel Xeon).", "convergence of saddles, with the descents to their ends, by B3LYP-D4 in C-PCM water, in PySCF, 5 runs (15 atoms): 266 to 1,388 s each on 4 vCPUs (AMD EPYC, Intel Xeon).", "relaxation of the lowest candidates by B3LYP-D4 in C-PCM water, in PySCF, 8 runs (2 to 15 atoms): 12 to 220 s each on 4 vCPUs (AMD EPYC, Intel Xeon).", "vibrations by B3LYP-D4 in C-PCM water, in PySCF, 5 runs (15 atoms): 113 to 186 s each on 16 vCPUs (AMD EPYC, Intel Xeon).", "def2-TZVPD single points in PySCF, in four functionals in SMD water, and in ωB97M-V also in C-PCM and a vacuum, 12 runs (2 to 15 atoms): 11 to 253 s each on 4 vCPUs (AMD EPYC, Intel Xeon).", "vibrations by B3LYP-D4 in C-PCM water, in PySCF, 5 runs (2 to 11 atoms): 7 to 152 s each on 4 vCPUs (AMD EPYC, Intel Xeon).", "search by a learned potential (OrbMol-v2) plus a model of solvation, 4 runs (2 to 8 atoms): 11 to 25 s each on 4 vCPUs (AMD EPYC)."]}